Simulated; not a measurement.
{"formula": "CdO", "space_group": "F-43m", "property": "orbital make-up of the electronic states", "method": {"name": "r²SCAN, with Löwdin's projections of the states", "program": "our DFT code", "known_error": "In our tests on 61 crystals, our DFT code and VASP agreed within 0.05 eV on a centre and 1 point on a share nine times in ten, but another choice of orbitals often changes a share by 10 to 60% of itself, and typically moves a centre by 0.1 eV, or by 0.3 for an early metal's d and 0.7 for a metal's p."}, "notes": ["Our DFT code projects the states on free atoms' orbitals, made orthogonal by Löwdin's method, and our own script averages over energy, so counts and shares are approximate.", "A shell's centre is the mean energy of the middle 80% of its filled states, over all its element's atoms, and its marks are the means around their 10% and 90% points. Its count includes its share of the bonds, so a formally empty shell has one too.", "What a shell has below the lowest energy that is counted, as in the 2s bands of N, O and F, is left out, so its count can be short.", "In our tests against measurement (in arXiv:1505.05245 and arXiv:2007.11150), r²SCAN put the d states of Zn and Cd 1.6 to 3.2 eV too high.", "Energies are from the valence-band top, and states are counted down to −12 eV, or −17 for Cd 4d. A shell may have gaps between its marks, so its centre is a mean and needn't be a level. Weight in a distant band can pull a mark far out, and the centre too.", "The shares of the highest filled and the lowest empty state are means over any states that are degenerate with them. Those within 0.3 eV can differ, since a flatter band nearby can outweigh that state.", "The remaining notes are on the crystal's structure and ground state.", "The gap of an oxide of Zn, Cd, In or tetravalent Sn in r²SCAN is often half the real one."], "caution": "Some of these results are doubtful; see the notes after them.", "structure": {"cell": {"a": 5.072}, "sites": [["Cd", "4a", 0, 0, 0], ["O", "4c", 0.25, 0.25, 0.25]], "relaxed_in": "r²SCAN", "starting_structure": "a calculated one from the Open Quantum Materials Database"}, "values": {"filled_shells": {"Cd 4d": {"electrons_per_atom": 9.9, "centre_eV": -6.52, "lower_mark_eV": -7.0, "upper_mark_eV": -5.0}, "O 2p": {"electrons_per_atom": 5.3, "centre_eV": -1.97, "lower_mark_eV": -5.6, "upper_mark_eV": -0.6}}, "shares_within_0.3_eV_of_the_valence_band_top_percent": {"O 2p": 85, "Cd 4d": 13, "the rest": 2}, "shares_within_0.3_eV_of_the_conduction_band_bottom_percent": {"O 2p": 29, "Cd 4d": 4, "the rest": 67}, "shares_of_the_highest_filled_state_percent": {"O 2p": 85, "Cd 4d": 14, "the rest": 1}, "shares_of_the_lowest_empty_state_percent": {"the rest": 100}}, "ground_state": {"method": "r²SCAN", "program": "our DFT code", "energy_above_hull_meV_per_atom": 93, "magnetic_order": "none"}, "notes_on_the_results": {"notes": ["At the conduction-band bottom the band is so light that few k-points lie near it, so the shares within 0.3 eV of it may be off by 10 points.", "The rest of the states lies in shells that aren't named, such as most elements' outer s, or in no orbital, as between the atoms. At the conduction-band bottom it is so large that the named shells are a poor description. Most metals' empty p shells aren't projected on, so their neighbours' counts and shares take in part of that weight.", "The remaining notes are on the crystal's structure and ground state.", "The crystal lies 93 meV per atom above another structure of this formula, a measured one (COD 9006671) in space group Fm-3m."]}, "run_times": {"this_property": ["Our DFT code, r²SCAN single point with density of states (2 atoms, 12×12×12 k-mesh, 19×19×19 k-mesh for the density of states): 5 s on 4 vCPUs (AMD EPYC)."]}}